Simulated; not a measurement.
{"series": "Core levels after adsorption of OH on bare silicides and aluminides", "what_changes": "the compound", "about": "These values are gathered from the members' own records, and the series may have further members that aren't given here. A pair of members is compared in the methods that have both. The methods disagree on it if two put it in opposite orders, each by more than any stated margin, and it's otherwise too close to tell if one is within that margin. Signs are counted likewise. A percentage is null where the mean size is within the margin. Agreement between methods doesn't show that they're right.", "quantities": [{"quantity": "O 1s binding energy from the Fermi level, in eV", "methods_and_checks": ["Plane-wave PAW DFT in VASP 6.6.1, as the difference of total energies with and without a core hole, corrected on a surface for the hole's periodic images. Each functional takes the same structure, which r²SCAN+rVV10 in our DFT code relaxed, mostly from a learned potential's proposal. Each element's binding energies are tied to one measured line, so the functionals' agreement on their size shows little, and it's their changes between members that test them. The runs have a frozen core, and on our test molecules r²SCAN's 2p shifts of Al, Si, P and S were on average 6 to 7% larger than all-electron PySCF's, by up to 0.6 eV, and some metals' were off by as large a share or more. A small shift whose initial- and final-state parts nearly cancel can be off by a larger one. A member with unlike atoms of an element gives the sort that its note names. Unless the quantity names an element, that atom can be of another element from one member to the next, as the one that binds comes first. Outside metals each face has its own zero, its vacuum level, so a change of binding energy between faces includes that of their potentials, and spectra wouldn't show it as it stands. Members can differ in their site and coverage, and their own records have the known errors."], "members": [{"member": "bare C54-TiSi₂(001)", "note": "1s of O in OH, bonded to H, and to Ti of the surface; its sort is unchecked against measurements", "r²SCAN": 530.95, "RPBE": 530.92, "PBEsol": 531.03}, {"member": "bare CoSi₂(111), ending in a Si–Co–Si trilayer", "note": "1s of O in OH, bonded to H, and to Si and Co of the surface; its sort is unchecked against measurements", "r²SCAN": 531.97, "RPBE": 531.95, "PBEsol": 532.06}, {"member": "bare NiSi(010), in the setting Pnma, whose b is the shortest axis", "note": "1s of O in OH, bonded to H, and to Si of the surface; its sort is unchecked against measurements", "r²SCAN": 531.48, "RPBE": 531.45, "PBEsol": 531.5}, {"member": "bare NiAl(110)", "note": "1s of O in OH, bonded to H, and to 2 Al and Ni of the surface; its sort is unchecked against measurements", "r²SCAN": 532.35, "RPBE": 532.28, "PBEsol": 532.39}, {"member": "bare RuAl(110)", "note": "1s of O in OH, bonded to H, and to Al and 2 Ru of the surface; its sort is unchecked against measurements", "r²SCAN": 532.17, "RPBE": 532.12, "PBEsol": 532.28}], "agreement": {"margin": 0.1, "all methods": {"on_each_member's_sign": {"agree": 5, "disagree": 0}, "on_each_pair's_order": {"agree": 10, "disagree": 0}}, "RPBE against r²SCAN": {"on_each_member's_sign": {"agree": 5, "disagree": 0}, "on_each_pair's_order": {"agree": 10, "disagree": 0}, "mean_difference": -0.04, "mean_absolute_difference_as_percent_of_the_mean_size": 0.0, "mean_absolute_difference_in_changes_between_members_as_percent_of_their_mean_size": 3.4}, "PBEsol against r²SCAN": {"on_each_member's_sign": {"agree": 5, "disagree": 0}, "on_each_pair's_order": {"agree": 10, "disagree": 0}, "mean_difference": 0.068, "mean_absolute_difference_as_percent_of_the_mean_size": 0.0, "mean_absolute_difference_in_changes_between_members_as_percent_of_their_mean_size": 6.6}}}, {"quantity": "shift from the substrate's own line, of a surface atom that the species has changed, in eV", "methods_and_checks": ["Plane-wave PAW DFT in VASP 6.6.1, as the difference of total energies with and without a core hole, corrected on a surface for the hole's periodic images. Each functional takes the same structure, which r²SCAN+rVV10 in our DFT code relaxed, mostly from a learned potential's proposal. Each element's binding energies are tied to one measured line, so the functionals' agreement on their size shows little, and it's their changes between members that test them. The runs have a frozen core, and on our test molecules r²SCAN's 2p shifts of Al, Si, P and S were on average 6 to 7% larger than all-electron PySCF's, by up to 0.6 eV, and some metals' were off by as large a share or more. A small shift whose initial- and final-state parts nearly cancel can be off by a larger one. A member with unlike atoms of an element gives the sort that its note names. Unless the quantity names an element, that atom can be of another element from one member to the next, as the one that binds comes first. Outside metals each face has its own zero, its vacuum level, so a change of binding energy between faces includes that of their potentials, and spectra wouldn't show it as it stands. Members can differ in their site and coverage, and their own records have the known errors."], "members": [{"member": "bare C54-TiSi₂(001)", "note": "2p3/2 of surface Ti bonded to 8 Si, and to O of the species; its sort is unchecked against measurements", "r²SCAN": 1.11, "RPBE": 1.04, "PBEsol": 1.04}, {"member": "bare CoSi₂(111), ending in a Si–Co–Si trilayer", "note": "2p3/2 of surface Co bonded to 7 Si, and to O of the species; its sort is unchecked against measurements", "r²SCAN": -0.34, "RPBE": -0.35, "PBEsol": -0.33}, {"member": "bare NiSi(010), in the setting Pnma, whose b is the shortest axis", "note": "2p3/2 of surface Si bonded to 4 Ni and Si, and to O of the species; its sort is unchecked against measurements", "r²SCAN": 0.25, "RPBE": 0.2, "PBEsol": 0.2}, {"member": "bare NiAl(110)", "note": "2p3/2 of surface Ni bonded to 6 Al and 4 Ni, and to O of the species; its sort is unchecked against measurements", "r²SCAN": -0.6, "RPBE": -0.59, "PBEsol": -0.58}, {"member": "bare RuAl(110)", "note": "3d5/2 of surface Ru bonded to 6 Al and 4 Ru, and to O of the species; its sort is unchecked against measurements", "r²SCAN": -0.01, "RPBE": -0.03, "PBEsol": 0.0}], "agreement": {"margin": 0.1, "all methods": {"on_each_member's_sign": {"agree": 4, "disagree": 0, "too_close_to_tell": 1}, "on_each_pair's_order": {"agree": 10, "disagree": 0}}, "RPBE against r²SCAN": {"on_each_member's_sign": {"agree": 4, "disagree": 0, "too_close_to_tell": 1}, "on_each_pair's_order": {"agree": 10, "disagree": 0}, "mean_difference": -0.028, "mean_absolute_difference_as_percent_of_the_mean_size": 6.9, "mean_absolute_difference_in_changes_between_members_as_percent_of_their_mean_size": 5.0}, "PBEsol against r²SCAN": {"on_each_member's_sign": {"agree": 4, "disagree": 0, "too_close_to_tell": 1}, "on_each_pair's_order": {"agree": 10, "disagree": 0}, "mean_difference": -0.016, "mean_absolute_difference_as_percent_of_the_mean_size": 6.9, "mean_absolute_difference_in_changes_between_members_as_percent_of_their_mean_size": 6.0}}}]}